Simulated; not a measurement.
{"formula": "LaPdSb", "space_group": "P6_3/mmc", "property": "Seebeck coefficient against doping and temperature", "of": {"carriers": "holes"}, "method": {"name": "Boltzmann equation at a constant relaxation time, on HSE06's bands with spin–orbit coupling, as our own script fitted them to its levels and r²SCAN's", "program": "The DFT code and BoltzTraP2 26.3.1", "known_error": "In our tests on five undoped semimetals at 300 K, it had the wrong sign in two, and missed the measured coefficients by 8 to 79 μV/K, while it gave another, Fe₂VAl, a false gap of about 1 eV. In later tests with the DFT code on ScAs and WSi₂, whose bands overlap by over 1 eV, it had the right signs, and missed their small coefficients by up to 7 μV/K. Our only test on a doped crystal whose bands overlap by over 0.1 eV in r²SCAN was Cu₃SbSe₄, which is really a semiconductor, and there it missed measured coefficients by up to 370 μV/K."}, "notes": ["BoltzTraP2 interpolated the bands from 674 k-points that symmetry leaves distinct, and misses further points near the edges by about 4 meV.", "Each mass is that of one parabolic band with as many holes and the same conductivity or Seebeck coefficient. Those are of the holes alone, and count the undoped crystal's own among them.", "The values without an axis are for grains of all orientations side by side.", "While one sign of carrier conducts, the coefficient depends on how the relaxation time changes with energy, and not on its length. The second set of values has scattering in proportion to the density of states, which in doped crystals missed measurements by more, nearly always falling short, and sometimes had the wrong sign. Among undoped semimetals it had the measured sign in CoSi, NbP, NbAs, TaAs and ScAs, but on r²SCAN's bands not in Fe₂VAl.", "Doping only moves the Fermi level in the static crystal's bands, which is crude at 10²¹ per cm³. Phonon drag and polarons are left out, and whether the crystal can be so doped or so heated isn't calculated."], "caution": "Some of these results are doubtful; see the notes after them.", "values": {"net_doping_per_cm3": [1e+18, 1e+19, 1e+20, 1e+21], "seebeck_coefficient_microvolt_per_K": {"300 K": [-23, -22, -5, null], "600 K": [-13, -12, 1, null], "900 K": [-7, -6, 4, null]}, "seebeck_coefficient_with_scattering_by_density_of_states_microvolt_per_K": {"300 K": [106, 104, 78, null], "600 K": [63, 62, 50, null], "900 K": [46, 45, 37, null]}, "seebeck_coefficient_by_axis_microvolt_per_K": {"a": {"300 K": [-20, -18, -3, null], "600 K": [-6, -4, 7, null], "900 K": [4, 5, 13, null]}, "c": {"300 K": [-45, -43, -20, null], "600 K": [-65, -63, -38, null], "900 K": [-80, -79, -58, null]}}, "conductivity_over_relaxation_time_1e18_per_ohm_m_s": {"300 K": [31, 31, 30, null], "600 K": [38, 38, 39, null], "900 K": [47, 47, 48, null]}, "conductivity_over_relaxation_time_by_axis_1e18_per_ohm_m_s": {"a": {"300 K": [41, 40, 40, null], "600 K": [50, 50, 51, null], "900 K": [61, 61, 62, null]}, "c": {"300 K": [11, 11, 11, null], "600 K": [15, 15, 15, null], "900 K": [20, 20, 19, null]}}, "undoped_seebeck_coefficient_microvolt_per_K": {"300 K": -23, "600 K": -14, "900 K": -8}, "undoped_seebeck_coefficient_with_scattering_by_density_of_states_microvolt_per_K": {"300 K": 106, "600 K": 63, "900 K": 46}, "undoped_seebeck_coefficient_by_axis_microvolt_per_K": {"a": {"300 K": -20, "600 K": -6, "900 K": 4}, "c": {"300 K": -46, "600 K": -66, "900 K": -81}}, "undoped_conductivity_over_relaxation_time_1e18_per_ohm_m_s": {"300 K": 31, "600 K": 38, "900 K": 47}, "undoped_conductivity_over_relaxation_time_by_axis_1e18_per_ohm_m_s": {"a": {"300 K": 41, "600 K": 50, "900 K": 61}, "c": {"300 K": 11, "600 K": 15, "900 K": 20}}, "undoped_carriers_of_each_sign_per_cm3": {"300 K": 1.7e+20, "600 K": 2.3e+20, "900 K": 3e+20}, "fermi_level_below_the_valence_band_top_eV": {"300 K": [0.44, 0.44, 0.46, null], "600 K": [0.5, 0.5, 0.52, null], "900 K": [0.57, 0.57, 0.59, null]}, "conductivity_mass_in_electron_masses": {"300 K": [0.2, 0.2, 0.2, null], "600 K": [0.2, 0.2, 0.21, null], "900 K": [0.22, 0.22, 0.22, null]}, "seebeck_mass_in_electron_masses": {"300 K": [0.36, 0.36, 0.35, null], "600 K": [0.33, 0.33, 0.32, null], "900 K": [0.31, 0.31, 0.31, null]}, "highest_power_factor_over_relaxation_time_1e10_W_per_m_K2_s": {"300 K": 1.6, "600 K": 4.3, "900 K": 8.4}, "doping_at_that_power_factor_per_cm3": {"300 K": 3e+20, "600 K": 7e+20, "900 K": 8e+20}, "seebeck_coefficient_at_that_power_factor_microvolt_per_K": {"300 K": 20, "600 K": 25, "900 K": 34}, "overlap_of_these_bands_eV": 0.44}, "structure": {"cell": {"a": 4.612, "c": 8.206}, "sites": [["La", "2a", 0, 0, 0], ["Pd", "2c", "1/3", "2/3", 0.25], ["Sb", "2d", "1/3", "2/3", 0.75]], "relaxed_in": "r²SCAN+rVV10", "starting_structure": "a calculated one from the Materials Project"}, "ground_state": {"method": "r²SCAN+rVV10", "program": "dft", "energy_above_hull_meV_per_atom": 0, "magnetic_order": "none"}, "notes_on_the_results": {"notes": ["The bands are r²SCAN's, corrected by a fit to HSE06's own levels at 60 k-points. Near the edges the fit misses a point that is left out of it by about 10 meV, on average.", "The bands have an overlap of 0.44 eV, against an overlap of 0.29 eV in r²SCAN with spin–orbit coupling. A narrow gap or an overlap can change much with the method, and these results with it. HSE06 was made self-consistent on a thin k-mesh, which can widen a narrow gap by about 0.05 eV. HSE06 places f bands only roughly, so these results would be unreliable if the narrow f bands of La lay near a band edge, which this calculation doesn't tell.", "Within 0.3 eV of their top, the valence bands have maxima at Γ (one valley) and at a point near k = (0, 0, 0.21) (2 valleys, 0.18 eV lower). Here k is in the reciprocal axes of the conventional cell. Near the conduction band's bottom the fit misses one of HSE06's own levels by 35 meV. Valleys with a barrier of under 15 meV between them count as one.", "If the real crystal has a gap, even HSE06 may leave it too narrow or closed, since the structure was relaxed without one, which can move the bonds that set it.", "The undoped crystal's own electrons and holes change the coefficient by 10 μV/K or more up to 10²⁰ per cm³ at 300 K, up to 10²⁰ at 600 K and up to 10²⁰ at 900 K, and the second set's often at heavier doping and lower temperature too. Those values, of which some even have their sign reversed, hang on the overlap, and on giving electrons and holes the same relaxation time.", "The undoped values hang on the overlap, and the coefficient above all on the assumption that electrons and holes have the same relaxation time. At 300, 600 and 900 K the two sets disagree even in its sign, so the bands alone don't settle it.", "A null Seebeck coefficient at one doping is where the Fermi level would lie over 0.5 eV beyond the overlap, which wasn't calculated.", "The highest power factor is sought among the dopings of 10¹⁷ to 10²¹ per cm³ that give the coefficient the carriers' own sign, and leave the Fermi level within 0.5 eV of the overlap. At 300, 600 and 900 K its coefficient is under 100 μV/K in size, so the carriers' own conduction of heat would leave a poor thermoelectric."]}, "run_times": {"this_property": ["r²SCAN single point, 2 runs (6 atoms): 9 s (75 k-points) and 11 s (726 k-points) on 4 vCPUs (AMD EPYC).", "r²SCAN single point with band energies, 2 runs (6 atoms, 405 k-points): 9 s (bands at 8 k-points) and 17 s (bands at 128 k-points) on 4 vCPUs (AMD EPYC).", "r²SCAN single point with band energies (6 atoms, 405 k-points, bands at 382 k-points): 10 s on 16 vCPUs (AMD EPYC).", "r²SCAN+SOC single point with band energies, 11 runs (6 atoms, 405 k-points): from 10 s (bands at 4 k-points) to 53 s (bands at 121 k-points) on 16 vCPUs (AMD EPYC), summing to 4.1 min.", "Gaussian-process model of a hybrid's correction to the bands, 4 runs: 2 s each on 4 vCPUs (Intel Xeon), summing to 8 s.", "HSE06+SOC single point with band energies, 3 runs (6 atoms, 32 k-points, light settings): from 5.6 min (bands at 16 k-points) to 8.8 min (bands at 20 k-points) on 16 vCPUs (AMD EPYC), summing to 22 min.", "BoltzTraP2, band interpolation and Boltzmann transport (6 atoms, 10 bands, 674 irreducible k-points): 35 s on 4 vCPUs (AMD EPYC).", "BoltzTraP2, band interpolation and search for valleys (6 atoms, 10 bands, 674 irreducible k-points): 27 s on 4 vCPUs (Intel Xeon).", "Together these used 7.0 vCPU-hours."]}}